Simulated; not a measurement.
{"material": "amorphous SiO₂/largely crystalline HfO₂ with an oxide layer of 50% Lu and 50% Y", "family": "dipole layers between amorphous silica and largely crystalline hafnia", "design": {"dopant": "Lu", "codopant": "Y", "share": 50}, "added_cations_1e14_per_cm2": {"Lu": 3.63, "Y": 3.63}, "method": "Learned potentials made this structure. NEP89 quenched the two films, and PET-MAD relaxed them, and then, with every mass set to 25 u, melted the middle of the stack at 5000 K, held it at 3200 K for 4.5 ps, cooled it to 1400 K in 9 ps and then to 100 K, and relaxed it. r²SCAN at 500 eV (PAW, Γ point, dipole correction) then relaxed it for up to 12 steps, towards 0.12 eV/Å. Atoms tagged 0 stayed where the potentials put them, and those tagged 2 moved as one body. The undoped stacks' and crystalline oxides' values were calculated beforehand in the DFT code, with the same PAW files. A threshold shift is the vacuum step of a blank, which is the same stack with a layer of HfO₂, less this stack's.", "check_against_measurements": "This method missed its check: for six elements, differences between mean shifts were 0.32 V off, where 0.25 was allowed and predicting no change gives 0.44. That supports a large change's direction, and not its size. The other quantities are unchecked. No measured shift was compared for Lu. Measured with Y alone, in other stacks: −0.14 V for 0.1 nm of its oxide, and −0.22 V for 0.7 nm (Zheng et al., IEEE Transactions on Electron Devices, 2022).", "limits": "There is no silicon channel, gate metal or fixed charge, and the layer was put at the interface by hand. The potentials have no explicit long-range electrostatics. PET-MAD's energies favour large dipoles more than r²SCAN's do, so it probably exaggerates differences between layers. The slab's free faces can set its gap. The melt's height is fixed by an assumed volume for each oxide, which the added thickness mostly repeats.", "note": "This is one small glass. Its step scatters from glass to glass by 0.6 to 1.2 V, depending on the layer, so only the mean of many is a prediction. A state's shares are as the DFT code divides it among the atoms, and another division would give other shares.", "zero_of_the_shifts": "The blank only adds HfO₂ to HfO₂, which should shift nothing, yet its vacuum step lies 0.26 ± 0.05 V from that of the stack with no layer, for an unknown cause. So the zero of these shifts is unsure by about that much, and those from the blank were mostly more negative than the measured ones.", "threshold_shift_of_all_cells_V": {"mean": -0.373, "standard_error": 0.077, "cells": 128, "mean_from_the_stack_with_no_layer": -0.108}, "r2SCAN": {"vacuum_step_hafnia_less_silica_eV": -0.623, "slab_gap_eV": 4.074, "highest_filled_state_shares": {"O": 0.89, "Si": 0.0, "Hf": 0.04, "Y": 0.0, "Lu": 0.07}, "lowest_empty_state_shares": {"O": 0.59, "Si": 0.25, "Hf": 0.06, "Y": 0.06, "Lu": 0.05}, "threshold_shift_V": -0.877, "largest_force_left_eV_per_angstrom": 0.075, "dopants": {"Lu": {"effective_coordination_number": 5.59, "oxygen_bond_angstrom": 2.199, "share_of_its_oxygens_on_Si": 0.32, "share_of_its_oxygens_on_Hf": 0.68}, "Y": {"effective_coordination_number": 5.32, "oxygen_bond_angstrom": 2.284, "share_of_its_oxygens_on_Si": 0.55, "share_of_its_oxygens_on_Hf": 0.55}}, "Si_O_Si_bridges": 38, "oxygens_on_one_Si": 19, "O_O_bonds": 0}, "structure_from_the_learned_potentials": {"cell_angstrom": [10.5, 10.5, 29.0], "elements": "O Si O O O O Si O O O Si O O O Si O O Si O Si O Si O O O Si O Si Si O Si Si O O O O Si O O O O O Si O O O O O Si Si Si Si O O O O O O O O Si O O Si Si Si O O Si O Si O O Hf O Hf Hf Hf Hf O Hf O Hf Hf O O Hf O Hf O Hf O Hf O O Hf O O O Hf O Hf O O O O O O O O O O Hf O O O O O O O O O O O Hf Hf Hf O Hf O O Hf O O O O Hf O Hf O Hf O O O O O Y O Lu O Y O O O O Lu Lu Lu O Y O O Y O", "tags": "01010000100110100100010101110100001000111101111011010101101111101001001111221122122112121211222211111221222112212122211112221221111212111222212111111111111111111111", "positions_angstrom": [[2.121, 7.28, 5.145], [6.461, 8.68, 9.893], [10.264, 1.556, 7.88], [5.837, 2.297, 12.098], [2.691, 8.242, 7.634], [8.355, 8.876, 6.699], [4.831, 10.38, 6.028], [0.05, 10.174, 5.919], [9.09, 8.429, 11.99], [6.27, 8.581, 8.267], [0.687, 0.964, 6.656], [2.743, 8.28, 11.807], [2.481, 2.466, 12.064], [10.127, 7.461, 5.516], [2.427, 6.862, 10.926], [0.096, 8.623, 7.931], [5.405, 4.219, 6.294], [4.649, 5.058, 9.921], [1.073, 3.748, 7.484], [0.381, 2.865, 8.639], [3.674, 9.359, 5.45], [9.386, 4.216, 11.002], [3.021, 3.514, 5.621], [7.046, 7.351, 10.632], [0.8, 4.905, 5.161], [6.655, 3.626, 11.794], [7.512, 6.977, 13.336], [9.473, 9.937, 16.348], [0.868, 6.426, 5.728], [8.023, 3.344, 10.976], [1.425, 3.586, 5.909], [3.498, 0.993, 8.251], [4.831, 1.484, 5.554], [4.603, 10.494, 7.621], [7.352, 9.874, 10.545], [6.742, 6.724, 6.537], [9.913, 8.779, 6.469], [4.023, 2.496, 7.853], [3.499, 1.049, 9.892], [1.38, 2.312, 9.78], [9.248, 0.574, 12.01], [3.585, 3.823, 10.033], [6.857, 8.356, 6.781], [1.731, 5.787, 11.807], [3.847, 6.396, 10.358], [9.955, 3.909, 9.487], [5.813, 4.72, 10.941], [1.055, 6.288, 7.347], [3.634, 8.384, 16.287], [2.324, 5.722, 15.644], [1.317, 7.613, 8.237], [8.132, 7.038, 11.853], [0.813, 2.128, 5.506], [9.051, 5.798, 11.324], [2.126, 0.716, 7.398], [4.336, 10.222, 12.78], [3.295, 6.749, 16.485], [6.137, 9.443, 5.785], [7.198, 9.913, 13.281], [1.409, 7.38, 9.798], [4.011, 9.263, 11.646], [10.39, 3.67, 12.169], [5.079, 8.582, 15.63], [5.452, 5.758, 6.908], [8.202, 9.885, 11.981], [3.242, 7.932, 6.116], [4.287, 6.706, 6.301], [4.902, 8.929, 10.397], [4.372, 2.923, 6.31], [5.309, 5.519, 8.514], [2.833, 2.469, 10.502], [0.985, 5.115, 16.36], [5.802, 4.399, 17.893], [10.287, 2.729, 16.43], [2.5, 3.349, 21.834], [4.25, 4.764, 22.32], [2.409, 3.069, 19.781], [7.61, 0.479, 18.321], [4.25, 10.011, 22.334], [6.005, 5.876, 22.04], [6.018, 8.283, 19.755], [9.499, 3.346, 21.838], [0.75, 4.761, 22.32], [0.686, 5.485, 18.359], [4.281, 7.28, 20.129], [2.5, 0.624, 22.038], [9.408, 2.936, 19.631], [4.249, 8.637, 23.805], [2.197, 0.685, 15.196], [7.746, 3.388, 23.793], [4.343, 0.366, 18.387], [3.888, 1.539, 14.728], [9.501, 2.095, 23.422], [2.499, 8.597, 21.85], [4.247, 3.392, 23.791], [0.751, 10.009, 22.334], [7.89, 10.33, 16.16], [7.114, 4.413, 13.121], [0.721, 2.046, 19.545], [7.595, 5.804, 18.326], [3.242, 4.495, 15.111], [7.752, 4.761, 22.324], [0.75, 6.195, 23.851], [4.192, 9.829, 20.187], [4.251, 0.952, 23.85], [5.997, 3.351, 21.836], [5.998, 8.599, 21.85], [0.719, 4.568, 20.166], [4.008, 1.888, 19.655], [0.751, 0.951, 23.852], [0.753, 3.39, 23.791], [7.738, 7.206, 19.918], [2.501, 7.342, 23.43], [9.045, 3.334, 15.146], [7.756, 6.195, 23.854], [9.5, 0.618, 22.042], [6.002, 0.624, 22.04], [2.624, 4.144, 18.097], [5.963, 6.944, 18.214], [9.659, 6.778, 18.467], [7.722, 1.831, 19.855], [9.502, 5.874, 22.036], [9.498, 8.595, 21.849], [4.25, 6.196, 23.849], [7.41, 4.372, 15.013], [7.749, 10.009, 22.336], [6.001, 2.099, 23.421], [7.838, 9.744, 20.113], [2.641, 8.452, 19.776], [0.771, 9.249, 20.127], [1.099, 2.445, 14.669], [2.501, 2.1, 23.42], [3.002, 1.206, 17.097], [2.499, 5.876, 22.035], [4.191, 4.46, 20.25], [9.355, 9.545, 17.958], [9.415, 8.444, 19.685], [7.751, 0.95, 23.855], [9.502, 7.342, 23.43], [0.751, 8.637, 23.805], [6.002, 7.344, 23.431], [2.047, 6.824, 18.856], [7.746, 8.636, 23.807], [7.801, 4.476, 19.945], [1.718, 6.442, 14.331], [7.607, 6.003, 16.211], [7.204, 8.289, 15.041], [9.687, 8.698, 15.297], [5.724, 1.12, 13.746], [6.161, 2.885, 15.207], [4.38, 2.996, 16.428], [3.409, 9.004, 17.815], [1.33, 10.42, 13.481], [5.867, 1.611, 17.839], [2.428, 9.067, 15.402], [5.932, 3.108, 19.647], [0.387, 1.594, 12.613], [4.152, 5.787, 18.6], [9.08, 1.801, 17.742], [0.807, 8.377, 13.836], [9.661, 4.127, 17.94], [0.132, 0.58, 16.103], [1.818, 4.272, 13.269], [6.025, 9.655, 18.281]]}, "structure_after_r2SCAN": {"cell_angstrom": [10.5, 10.5, 29.0], "elements": "O Si O O O O Si O O O Si O O O Si O O Si O Si O Si O O O Si O Si Si O Si Si O O O O Si O O O O O Si O O O O O Si Si Si Si O O O O O O O O Si O O Si Si Si O O Si O Si O O Hf O Hf Hf Hf Hf O Hf O Hf Hf O O Hf O Hf O Hf O Hf O O Hf O O O Hf O Hf O O O O O O O O O O Hf O O O O O O O O O O O Hf Hf Hf O Hf O O Hf O O O O Hf O Hf O Hf O O O O O Y O Lu O Y O O O O Lu Lu Lu O Y O O Y O", "tags": "01010000100110100100010101110100001000111101111011010101101111101001001111221122122112121211222211111221222112212122211112221221111212111222212111111111111111111111", "positions_angstrom": [[2.121, 7.28, 5.145], [6.415, 8.609, 9.886], [10.264, 1.556, 7.88], [5.819, 2.135, 12.034], [2.691, 8.242, 7.634], [8.355, 8.876, 6.699], [4.831, 10.38, 6.028], [0.05, 10.174, 5.919], [9.017, 8.294, 11.948], [6.27, 8.581, 8.267], [0.687, 0.964, 6.656], [2.741, 8.1, 11.863], [2.461, 2.398, 12.045], [10.127, 7.461, 5.516], [2.398, 6.749, 10.906], [0.096, 8.623, 7.931], [5.405, 4.219, 6.294], [4.635, 4.994, 9.899], [1.073, 3.748, 7.484], [0.381, 2.865, 8.639], [3.674, 9.359, 5.45], [9.311, 4.118, 10.938], [3.021, 3.514, 5.621], [6.977, 7.252, 10.581], [0.8, 4.905, 5.161], [6.637, 3.456, 11.701], [7.399, 6.806, 13.258], [9.354, 9.759, 16.212], [0.868, 6.426, 5.728], [7.977, 3.204, 10.824], [1.425, 3.586, 5.909], [3.498, 0.993, 8.251], [4.831, 1.484, 5.554], [4.603, 10.494, 7.621], [7.327, 9.786, 10.512], [6.742, 6.724, 6.537], [9.913, 8.779, 6.469], [4.023, 2.496, 7.853], [3.481, 1.033, 9.875], [1.354, 2.29, 9.783], [9.162, 0.45, 12.024], [3.539, 3.788, 9.99], [6.857, 8.356, 6.781], [1.641, 5.627, 11.669], [3.837, 6.32, 10.362], [9.931, 3.904, 9.435], [5.783, 4.588, 10.908], [1.055, 6.288, 7.347], [3.522, 8.22, 16.15], [2.223, 5.589, 15.516], [1.317, 7.613, 8.237], [8.051, 6.914, 11.797], [0.813, 2.128, 5.506], [8.975, 5.69, 11.257], [2.126, 0.716, 7.398], [4.301, 10.08, 12.806], [3.199, 6.594, 16.359], [6.137, 9.443, 5.785], [7.111, 9.726, 13.224], [1.428, 7.399, 9.797], [3.999, 9.088, 11.698], [10.293, 3.549, 12.106], [4.966, 8.424, 15.506], [5.452, 5.758, 6.908], [8.138, 9.748, 11.959], [3.242, 7.932, 6.116], [4.287, 6.706, 6.301], [4.86, 8.845, 10.405], [4.372, 2.923, 6.31], [5.309, 5.519, 8.514], [2.816, 2.433, 10.492], [0.874, 5.005, 16.213], [5.694, 4.218, 17.759], [10.194, 2.495, 16.318], [2.346, 3.093, 21.674], [4.096, 4.508, 22.16], [2.274, 2.862, 19.61], [7.469, 0.278, 18.173], [4.096, 9.755, 22.173], [5.85, 5.62, 21.879], [5.855, 8.088, 19.591], [9.345, 3.09, 21.678], [0.596, 4.505, 22.16], [0.54, 5.289, 18.206], [4.118, 7.08, 19.969], [2.346, 0.368, 21.877], [9.279, 2.719, 19.477], [4.095, 8.381, 23.645], [2.148, 0.525, 15.059], [7.592, 3.132, 23.632], [4.202, 0.18, 18.237], [3.851, 1.386, 14.652], [9.347, 1.839, 23.262], [2.345, 8.341, 21.69], [4.092, 3.136, 23.63], [0.597, 9.753, 22.173], [7.776, 10.175, 16.003], [7.164, 4.229, 13.008], [0.591, 1.833, 19.339], [7.444, 5.614, 18.205], [3.137, 4.356, 14.993], [7.598, 4.505, 22.163], [0.595, 5.939, 23.69], [4.041, 9.617, 20.023], [4.096, 0.696, 23.69], [5.843, 3.095, 21.676], [5.843, 8.343, 21.69], [0.582, 4.336, 20.002], [3.872, 1.68, 19.513], [0.596, 0.695, 23.691], [0.599, 3.134, 23.63], [7.568, 6.996, 19.77], [2.346, 7.086, 23.269], [8.963, 3.128, 15.038], [7.601, 5.939, 23.693], [9.346, 0.362, 21.882], [5.848, 0.368, 21.879], [2.498, 3.93, 17.916], [5.812, 6.763, 18.05], [9.512, 6.562, 18.352], [7.594, 1.612, 19.714], [9.347, 5.618, 21.875], [9.344, 8.339, 21.688], [4.096, 5.94, 23.689], [7.363, 4.218, 14.906], [7.594, 9.753, 22.175], [5.846, 1.843, 23.26], [7.68, 9.52, 19.956], [2.48, 8.254, 19.619], [0.611, 9.04, 19.978], [1.028, 2.265, 14.565], [2.347, 1.844, 23.259], [2.86, 1.041, 16.966], [2.345, 5.62, 21.874], [4.038, 4.24, 20.087], [9.2, 9.333, 17.807], [9.258, 8.232, 19.538], [7.596, 0.694, 23.695], [9.348, 7.086, 23.269], [0.596, 8.381, 23.645], [5.848, 7.088, 23.271], [1.902, 6.624, 18.694], [7.591, 8.38, 23.646], [7.677, 4.259, 19.795], [1.631, 6.319, 14.2], [7.523, 5.862, 16.093], [7.095, 8.079, 14.98], [9.575, 8.514, 15.178], [5.725, 0.977, 13.727], [6.084, 2.777, 15.102], [4.274, 2.854, 16.323], [3.261, 8.829, 17.666], [1.28, 10.272, 13.327], [5.728, 1.426, 17.69], [2.33, 8.909, 15.26], [5.802, 2.892, 19.495], [0.336, 1.463, 12.521], [4.003, 5.596, 18.454], [8.942, 1.584, 17.596], [0.702, 8.25, 13.724], [9.552, 3.907, 17.773], [0.037, 0.371, 15.967], [1.7, 4.164, 13.196], [5.881, 9.464, 18.114]]}, "run_times": ["melt and quench of 2 cells with the learned potential PET-MAD, 64 runs (164 atoms): 2,047 to 5,212 s each on 4 vCPUs (AMD EPYC, Intel Xeon).", "r²SCAN relaxation, 128 runs (164 atoms): 135 to 1,045 s each on 16 vCPUs (AMD EPYC, Intel Xeon).", "HSE06 single point, 4 runs (164 atoms): 810 to 1,024 s each on 16 vCPUs (Intel Xeon)."]}